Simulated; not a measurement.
{"formula": "K4BeP2", "space_group": "R-3m", "property": "large polarons", "method": {"name": "r²SCAN+rVV10, by Fröhlich's model and Feynman's solution of it, from the band masses, the Born charges and the vibrations at Γ, with the response to a field in r²SCAN", "program": "dft", "known_error": "In our tests on six simple semiconductors and halides, the electrons' coupling lay within 20% of the value that follows from measurements in five (listed by Devreese, arXiv:cond-mat/0004497) and was half of it in CuCl (whose measured phonon we took from memory), and holes, edges of d or f bands and compounds of Pb, Bi or Po weren't tested."}, "notes": ["Masses are in electron masses, at the polar phonons' energy from each band edge, and α is the Fröhlich coupling. The model leaves out short-range forces, which can trap a carrier whatever its α.", "Here k is in the reciprocal vectors of the cell that is given.", "The remaining notes are on the crystal's structure and ground state.", "The gap in r²SCAN+rVV10 is typically 20 to 30% too narrow, by our tests."], "values": {"electron_frohlich_coupling": 1.6, "electron_polaron_binding_meV": 41, "electron_polaron_mass_m_e": 0.44, "hole_frohlich_coupling": 6.56, "hole_polaron_binding_meV": null, "hole_polaron_mass_m_e": null, "mean_longitudinal_polar_phonon_meV": 25}, "structure": {"cell": {"a": 5.529, "c": 25.056}, "sites": [["K", "6c", 0, 0, 0.2085], ["K", "6c", 0, 0, 0.3761], ["Be", "3a", 0, 0, 0], ["P", "6c", 0, 0, 0.0791]], "relaxed_in": "r²SCAN+rVV10", "starting_structure": "a measured one from the Crystallography Open Database"}, "ground_state": {"method": "r²SCAN+rVV10", "program": "dft", "energy_above_hull_meV_per_atom": 0, "magnetic_order": "none"}, "notes_on_the_results": {"notes": ["ε∞ is 3.98 and ε₀ is 7.59, and 1/ε∞ − 1/ε₀, as a mean over directions, is 0.118. The longitudinal polar modes that screen most lie between 18 and 26 meV.", "Electrons, at Γ: the conductivity mass is 0.33, and α uses ⟨√m⟩² = 0.32. Summed over the polar modes, α is 1.60, and with a mean phonon of 25 meV the length √(ħ/2mω) is 21.8 Å. The polaron is bound by 40.6 meV, and its mass is 0.44.", "Holes, at the zone-boundary point k = (0.5, 0, 0.5): the conductivity mass is 3.2, and α uses ⟨√m⟩² = 5.3. Summed over the polar modes, α is 6.56, and with a mean phonon of 25 meV the length √(ħ/2mω) is 5.4 Å. The polaron is bound by 184 meV, and its mass is 140. With the band's anisotropy, the coupling adds to the polaron's mass, to first order, as α = 11.30 would in a round band. By direction and band, the masses run from about 1.0 to 72 or more, so one mass stands for them only roughly. The polaron's binding and mass count as no value, since so strongly coupled a carrier may well trap itself and hop, which a large polaron's model doesn't describe. Many carriers would lie further from the edge than the band was followed, so the conductivity mass and the polaron's mass are rough.", "Each band within 0.12 eV of an edge is calculated out to 0.4 Å⁻¹ from it, and interpolated smoothly between the calculated directions. The conductivity mass is from the carriers' mean squared speed in those bands, by Boltzmann's weights. Their kT is set to two fifths of the phonons' energy, so that a parabolic band's current would be carried at that energy.", "For the coupling and the range of masses, a band is taken as a parabola in each direction, which understates α and the polaron's mass where it flattens further out. Where it doesn't reach the phonons' energy, the parabola is fitted where it comes nearest to that, and is rough. In the coupling, a split-off band counts by its Boltzmann factor at 300 K, or is left out if it's over 0.04 eV away and flat in some direction. A polaron's mass is the conductivity mass times the factor that Feynman's whole solution gives for the ellipsoid that best fits its band."]}, "run_times": {"this_property": ["r²SCAN+rVV10 finite-difference Γ-point phonons with their ground state (7 atoms, 108 k-points): 17 s on 16 vCPUs (AMD EPYC).", "r²SCAN DFPT permittivity and Born charges with their ground state (7 atoms, 108 k-points, further k-points of its own for the field's response): 9 s on 16 vCPUs (AMD EPYC).", "r²SCAN+rVV10 single point with band energies (7 atoms, 49 k-points, bands at 56 k-points): 10 s on 4 vCPUs (AMD EPYC).", "r²SCAN+rVV10 single point with band energies (7 atoms, 49 k-points, bands at 98 k-points): 6 s on 16 vCPUs (AMD EPYC).", "Together these used 9.2 vCPU-minutes."]}}